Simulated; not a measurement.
{"formula": "KMgPuCl6", "space_group": "P-31c", "property": "orbital make-up of the electronic states", "method": {"name": "r²SCAN+U (U = 1 eV on Pu), with Löwdin's projections of the states", "program": "dft", "known_error": "We haven't tested it with a U on an f shell, and without a U another choice of orbitals often changes a share by 10 to 60% of itself, and typically moves a centre by 0.1 eV, or by 0.3 for an early metal's d and 0.7 for a metal's p."}, "notes": ["The DFT code projects the states on free atoms' orbitals, made orthogonal by Löwdin's method, and our own script averages over energy, so counts and shares are approximate.", "A shell's centre is the mean energy of the middle 80% of its filled states, over all its element's atoms, and its marks are the means around their 10% and 90% points. Its count includes its share of the bonds, so a formally empty shell has one too.", "Energies are from the valence-band top, and states are counted down to −12 eV, or −17 for K 3p, Pu 6d and Cl 3p. A shell may have gaps between its marks, so its centre is a mean and needn't be a level. Weight in a distant band can pull a mark far out, and the centre too.", "The U lowers the filled states of the shell that it acts on and raises the empty ones, so these figures depend on its size.", "In reality the 5f states of Pu are much changed by spin–orbit coupling and by correlation, which are left out, so their figures are only a rough guide.", "The shares of the highest filled and the lowest empty state are means over any states that are degenerate with them. Those within 0.3 eV can differ, since a flatter band nearby can outweigh that state.", "The rest of the states lies in shells that aren't named, such as most elements' outer s, or in no orbital, as between the atoms. Most metals' empty p shells aren't projected on, so their neighbours' counts and shares take in part of that weight.", "The d shell of Pu is wide enough to take in part of the neighbours' states, so its weight in the filled states can be too high.", "The remaining notes are on the crystal's structure and ground state.", "With spin–orbit coupling a gap in r²SCAN+U is usually too narrow, so it needn't be nearer the real one than the gap without.", "r²SCAN+U can choose the wrong magnetic order, or give one to a crystal that really has none."], "caution": "The crystal's structure or ground state is in some doubt; see the notes after the results.", "structure": {"cell": {"a": 6.872, "c": 13.367}, "sites": [["K", "2b", 0, 0, 0], ["Mg", "2c", "1/3", "2/3", 0.25], ["Pu", "2d", "2/3", "1/3", 0.25], ["Cl", "12i", 0.0243, 0.3787, 0.1409]], "relaxed_in": "r²SCAN+U (U = 1 eV on Pu)", "starting_structure": "a calculated one from the Alexandria database"}, "values": {"filled_shells": {"K 3p": {"electrons_per_atom": 6.0, "centre_eV": -12.69, "lower_mark_eV": -12.7, "upper_mark_eV": -12.7}, "Pu 6d": {"electrons_per_atom": 1.7, "centre_eV": null, "lower_mark_eV": null, "upper_mark_eV": -2.5}, "Pu 5f": {"electrons_per_atom": 5.2, "centre_eV": -0.56, "lower_mark_eV": -2.2, "upper_mark_eV": 0.0}, "Cl 3p": {"electrons_per_atom": 5.6, "centre_eV": -2.77, "lower_mark_eV": -3.9, "upper_mark_eV": -2.0}}, "shares_within_0.3_eV_of_the_valence_band_top_percent": {"Pu 5f": 92, "Cl 3p": 7, "the rest": 1}, "shares_within_0.3_eV_of_the_conduction_band_bottom_percent": {"Pu 5f": 92, "Cl 3p": 6, "the rest": 1}, "shares_of_the_highest_filled_state_percent": {"Pu 5f": 97, "Cl 3p": 2, "the rest": 1}, "shares_of_the_lowest_empty_state_percent": {"Pu 5f": 94, "Cl 3p": 4, "Pu 6d": 1, "the rest": 1}, "other_spins_edge_below_the_valence_band_top_eV": 1.85, "other_spins_edge_above_the_conduction_band_bottom_eV": 1.69, "top_and_bottom_have_opposite_spins": false}, "ground_state": {"method": "r²SCAN+U", "program": "dft", "energy_above_hull_meV_per_atom": 26, "magnetic_order": "ferromagnetic", "kind_of_order_is_decided_in_this_method": false}, "notes_on_the_results": {"notes": ["Part of Pu 6d lies far down, among the s bands, which pull its lower mark down to −15.0 eV, and can pull its centre too, which comes out at −6.06 eV, so neither is given as a value.", "The highest energy at which K 3p holds most of the states is −12.67 eV, and the next band begins 8.10 eV above that.", "The remaining notes are on the crystal's structure and ground state.", "The ground state's moments on plutonium are the spins alone, without the orbital moments that spin–orbit coupling brings. The real moments on plutonium, and their order, may be quite different, or they may vanish.", "The magnetic order is undecided, since the lowest states are too close to rank with confidence.", "An order of the f orbitals shifts atoms by up to 0.02 Å, which is averaged out in the structure that is given.", "The electrons with a U may settle in several states, and this is the lowest that a search found in this cell."]}, "run_times": {"this_property": ["r²SCAN+U single point with density of states (18 atoms, 75 k-points, 500-point k-mesh for the density of states, spin-polarised): 3.4 min on 16 vCPUs (Intel Xeon)."]}}